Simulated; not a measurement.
{"formula": "Sr2CuZn2P3", "space_group": "P6_3/mmc", "property": "elastic stiffness", "method": {"name": "r²SCAN, from the stresses under strains of about 1% with the atoms relaxed, at 0 K", "program": "dft", "known_error": "In our tests of r²SCAN on semiconductors and insulators without moments, the bulk modulus was typically 6% from the measured one (167 crystals), and the shear modulus 4%, mostly too high (57)."}, "notes": ["The constants are the independent ones, in Voigt's notation, with x along a and y in the plane of a and b.", "The first three moduli are a polycrystal's, as Hill's means of Reuss's and Voigt's bounds, and they give the sound speeds and the Debye temperature. The hydrostatic bulk modulus is a single crystal's, in the limit of zero pressure. The minimum conductivity is Cahill's estimate of what vibrations alone would carry in the same solid fully disordered, at high temperature, and isn't the crystal's.", "An elastically stable crystal can still have unstable vibrations."], "caution": "The crystal's structure or ground state is in some doubt; see the notes after the results.", "structure": {"cell": {"a": 4.092, "c": 22.682}, "sites": [["Sr", "4e", 0, 0, 0.1564], ["Cu", "2c", "1/3", "2/3", 0.25], ["Zn", "4f", "1/3", "2/3", 0.5405], ["P", "2d", "1/3", "2/3", 0.75], ["P", "4f", "1/3", "2/3", 0.0701]], "relaxed_in": "r²SCAN", "starting_structure": "a calculated one, made by putting other elements into a structure from the Materials Project or the Crystallography Open Database and relaxing it with the learned potential PET-OMat"}, "values": {"bulk_modulus_GPa": 70.9, "shear_modulus_GPa": 49.1, "young_modulus_GPa": 120, "poisson_ratio": 0.22, "elastically_stable": true, "elastic_constants_GPa": {"C11": 153, "C12": 35.3, "C13": 34.8, "C33": 125, "C44": 40.6}, "density_g_per_cm3": 4.67, "hydrostatic_bulk_modulus_GPa": 70.7, "bulk_modulus_bounds_GPa": [70.7, 71.2], "shear_modulus_bounds_GPa": [48.4, 49.8], "universal_anisotropy_index": 0.16, "bulk_over_shear_modulus": 1.45, "young_moduli_along_x_y_z_GPa": [139, 139, 112], "linear_compressibilities_along_x_y_z_per_TPa": [4.27, 4.27, 5.62], "longitudinal_sound_speed_km_per_s": 5.4, "transverse_sound_speed_km_per_s": 3.24, "mean_sound_speed_km_per_s": 3.59, "debye_temperature_K": 390, "minimum_lattice_thermal_conductivity_W_per_m_K": 0.88}, "ground_state": {"method": "r²SCAN", "program": "dft", "energy_above_hull_meV_per_atom": 0, "magnetic_order": "none"}, "notes_on_the_results": {"notes": ["The remaining notes are on the crystal's structure and ground state.", "In r²SCAN, a gap as narrow as this crystal's is often half the real one, or less."]}, "run_times": {"this_property": ["r²SCAN relaxation in a fixed cell for the elastic constants, 4 runs (16 atoms, 867 k-points): from 52 s (4 steps) to 4.4 min (5 steps) on 16 vCPUs (AMD EPYC), summing to 9.7 min."]}}